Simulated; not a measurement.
{"fragment": "CoCl", "formula": "CoCl", "covered_by": "I*, 7 in the cell, or 6.3 a nm²", "face": "CoSi₂(111)", "about": "Part of a network of reactions for the thermal atomic layer deposition of CoSi2 on itself. The slab was cut from the crystal at rev-vdW-DF2's lattice (a = 5.349 Å), and is 10.7 Å thick, with its lowest 50% of atoms held and Si outermost. In rev-vdW-DF2 it had the lowest surface energy of 18 endings of 9 low-index faces that aren't polar, each in its smallest cell, at chemical potentials midway between those of the film's equilibria with its two neighbouring solids. In rev-vdW-DF2's tests of this slab with Cl, CO and an adatom, a finer k-mesh than the energies' moved an energy of adsorption by up to 0.02 eV (1.6%), a wider cell (where the site was the same) by 0.01 eV (1.2%), and more held layers by 0.09 eV (7.5%), where the percentages are of those energies' mean size.", "method": "Plane-wave PAW DFT in our DFT code. rev-vdW-DF2 made the structures and vibrations, from starts that learned potentials proposed, and r²SCAN+rVV10, optB88-vdW and RPBE are single points on those structures. optB88-vdW is close kin to rev-vdW-DF2, so their agreement shows little. RPBE has no dispersion, so it binds large fragments too weakly, to the slab and to each other. A star marks what is adsorbed. Energies are electronic, with no zero-point energy unless they say so. PET-MAD ran with D3 dispersion. The slab is Co36Si72, with its lowest 54 atoms held, in a cell of 1.12 nm² by 27.5 Å, with a dipole correction. Its k-mesh is 2×2 shifted for structures and 3×3 shifted for energies, which are extrapolated from a Gaussian smearing of 0.2 eV. Each energy had a search for lower electronic states. rev-vdW-DF2's also tested for a magnet, and the other methods have spin only where it found one. In a bond or a structure the slab's atoms are marked (s) and the layer's (l), and z is from the slab's highest atom under the layer alone. Atoms count as bonded within 1.22 times the sum of their covalent radii plus 0.1 Å, and hollows of different stacking aren't told apart. Wavenumbers are with the slab held still, so by the reduced mass the stretch of a bond to one of its atoms is too low, by up to about half where that atom is much the lighter. The layer is held still too, so the stretch of a heavy atom's bond to one of its light atoms can be several times too low. The layer's copies are spectators, and whatever the equation names is added to them. Every structure has that same count, which stay whole on the slab but are arranged anew, and its energy is taken against the layer alone, as its own search arranged it, which needn't be the lowest way. What is added can squeeze the spectators into the rest of a small cell, which can cost more than on a wide face at this coverage. Only a metal atom that is added, bare or in a complex, may bond to spectators, and not if one of its ligands is their like. Any other bond to one counts as another species, and so as another step. Whether such a layer would form, or last at a process's temperature, isn't tested here.", "the_layer_alone_in_rev-vdW-DF2": {"copies_by_their_bonds": {"I to 1 Co and 1 Si": 7}}, "known_errors": ["Against 9 binding energies of H, O and small molecules on Ru, Rh and Ir, derived from measurements, the mean absolute error was 0.33 eV (29% of the mean size) in rev-vdW-DF2, 0.49 (43%) in r²SCAN+rVV10, 0.33 (29%) in optB88-vdW and 0.29 (25%) in RPBE. In rev-vdW-DF2, all of them were too strong. RPBE's error is mostly that of NH₃ and two alkanes, which it binds too weakly or not at all. In rev-vdW-DF2, 7 differences between them of over 0.2 eV (0.61 on average) were 25% off, and 100% had the right sign. So rev-vdW-DF2 missed our pass mark (0.2 eV and 25%, with differences under 50% off and 85% right in sign). Trends between faces are barely tested. No measured case had a halogen, a precursor or a large ligand, or was on Mo or a compound.", "In all 26 whole reactions that were checked against tabulated enthalpies (of metal halides, carbonyls and RuO₄), all four methods put the way from the gaseous precursor to the film too far uphill, by a mean 1.6 to 1.9 eV a molecule (47% to 57% of the mean size). Their spread doesn't show this error, and how it's shared among the steps is unknown.", "That check is of clean faces. Among spectators only two values were checked, water's binding among O on Ru and CO's barrier to burning among O on Rh (with 0.44 of a layer, against the measured 0.5), and the mean absolute error was 0.18 eV (20% of the mean size) in rev-vdW-DF2, 0.33 (37%) in r²SCAN+rVV10, 0.18 (21%) in optB88-vdW and 0.27 (30%) in RPBE. These are too few for a pass.", "A lower arrangement may exist. A fragment that is no step's reactant has seldom had such a start.", "Of 161 random states and tops on covered faces, a search twice as long from another seed found one lower by over 0.1 eV for 29 (18%), by 1.12 eV at most, and only a higher one for 25. It found one for 1 of the 2 that had none.", "In 14 random cases with no spin in the narrower cells, VASP's r²SCAN+rVV10 gave the saddles' heights over their two ends within 0.008 eV of this program's on average (1.0% of their mean size), and 0.04 eV at worst."], "search": "The learned potential PET-MAD relaxed 65 starts, and then 32 changes to the lowest. Some were set aside, as a spectator rose out of contact with the slab (4 starts). Another learned potential relaxed the lowest again. DFT relaxed 5 of the proposed structures.", "reaction": "Co(solid) + HCl(g) → CoCl* + 0.5 H2(g)", "its_energy_eV": {"covered": {"rev-vdW-DF2": -0.92, "r²SCAN+rVV10": -0.73, "optB88-vdW": -0.94, "RPBE": -0.3, "range": "0.64 eV, 89% of their mean size (0.21 eV without RPBE)", "signs": "agree"}, "clean": {"rev-vdW-DF2": -1.17, "r²SCAN+rVV10": -1.05, "optB88-vdW": -1.18, "RPBE": -0.95}}, "rise_from_the_clean_face_eV": {"rev-vdW-DF2": 0.25, "r²SCAN+rVV10": 0.32, "optB88-vdW": 0.24, "RPBE": 0.65, "range": "0.41 eV, 112% of their mean size (0.08 eV without RPBE)", "signs": "agree"}, "in_rev-vdW-DF2": {"bonded": "Co to 3 Co and 4 Si; Cl to 1 Si; Co to a spectator's I", "bonded_on_the_clean_face": "Co to 3 Co and 4 Si; Cl to 1 Si", "bonds_to_the_slab_Å": {"Co1–Si(s)": [2.22, 2.33, 2.36, 2.38], "Co1–Co(s)": [2.59, 2.62, 2.67], "Cl2–Si(s)": [2.27]}, "own_bonds_Å": {"Co1–Cl2": 2.36}, "bader_charge_e": -0.67, "bader_charges_e": {"Co1": -0.03, "Cl2": -0.63}, "work_function_eV": {"the_layer_alone": 4.33, "with_it": 4.63}, "to_the_nearest_spectators_Å": ["Co1–I(l) 2.58", "Cl2–I(l) 3.51", "Co1–I(l) 3.58"], "structure_Å": "Co1 0.00 0.00 0.85; Cl2 -0.63 -1.78 2.26; Si(s) 0.22 -0.14 -1.49; Co(s) -1.68 -1.18 -0.79; Co(s) 2.02 -1.22 -0.39; Co(s) 0.17 2.02 -0.76; Si(s) 1.96 1.03 0.13; Si(s) 0.04 -2.28 0.15; Si(s) -1.81 1.02 0.07; I(l) 0.85 1.44 2.82; I(l) 0.86 -4.95 2.11; I(l) 2.89 -1.69 2.13"}, "run_times": ["a search for a fragment's layers with the learned potential PET-MAD (119 atoms): 2,226 s on 16 vCPUs (AMD EPYC).", "anneals by molecular dynamics, and relaxations with a learned potential, and not DFT (115 atoms): 109 s on one shared H100.", "relaxations with a learned potential, and not DFT, 2 runs (115 to 117 atoms): 1 to 2 s each on one shared H100.", "rev-vdW-DF2 relaxation of a slab in our DFT code, 10 runs (115 to 117 atoms): 82 to 625 s each on 16 vCPUs (AMD EPYC, Intel Xeon).", "rev-vdW-DF2 single point on a slab in our DFT code, with a search for lower electronic states, 3 runs (115 to 117 atoms): 27 to 1,411 s each on 16 vCPUs (AMD EPYC, Intel Xeon).", "a search for a fragment's poses with the learned potential PET-MAD (110 atoms): 263 s on 16 vCPUs (AMD EPYC).", "a search for a fragment's poses among spectators with the learned potential PET-MAD (117 atoms): 355 s on 16 vCPUs (AMD EPYC).", "r²SCAN+rVV10 single point on a slab in our DFT code, with a search for lower electronic states, 2 runs (115 to 117 atoms): 247 to 270 s each on 16 vCPUs (AMD EPYC, Intel Xeon).", "optB88-vdW single point on a slab in our DFT code, with a search for lower electronic states, 2 runs (115 to 117 atoms): 77 to 88 s each on 16 vCPUs (AMD EPYC).", "RPBE single point on a slab in our DFT code, with a search for lower electronic states, 2 runs (115 to 117 atoms): 54 to 72 s each on 16 vCPUs (AMD EPYC).", "rev-vdW-DF2 force constants of an adsorbate by finite differences in our DFT code (117 atoms): 287 s on 16 vCPUs (Intel Xeon)."]}